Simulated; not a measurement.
{"formula": "PuPdPH", "space_group": "P-6m2", "property": "Bader charges", "method": {"name": "r²SCAN, with Bader's analysis of the density", "program": "our DFT code", "known_error": "In our tests on over 100 crystals, our DFT code's and VASP's mean charges of an element differed by 0.01 e in the median, and by about 0.3 e at most, in perchlorates, where our DFT code's match a calculation with all the electrons."}, "notes": ["A Bader charge is not an oxidation state: in a salt it's usually smaller, and in an alloy it also counts how the atoms share the space.", "Our own script averages the atoms' charges, and gives any maximum of the density on a bond between two like atoms of a non-metal or metalloid to those atoms.", "The values leave out spin–orbit coupling.", "The remaining notes are on the crystal's structure and ground state.", "A partly filled 5f shell has several states in r²SCAN, and a calculation can end in one that is up to 0.1 eV per atom above the lowest, with another gap and another ranking of the magnetic orders. In our tests, r²SCAN's volumes for metals with moments on plutonium ran from 6% too small to 10% too large.", "The ground state's moments on plutonium are the spins alone, without the orbital moments that spin–orbit coupling brings. The real moments on plutonium, and their order, may be quite different, and in many such metals they vanish.", "DFT can miss strong correlation in the 5f bands of plutonium, so the real states at the Fermi level may be quite different.", "r²SCAN can give a metal moments that are too large, or that the real one lacks, and can choose the wrong order."], "caution": "Some of these results are doubtful; see the notes after them.", "structure": {"cell": {"a": 4.208, "c": 3.923}, "sites": [["Pu", "1a", 0, 0, 0], ["Pd", "1d", "1/3", "2/3", 0.5], ["P", "1f", "2/3", "1/3", 0.5], ["H", "1c", "1/3", "2/3", 0]], "relaxed_in": "r²SCAN", "starting_structure": "a calculated one from the Alexandria database"}, "values": {"mean_charges_e": null}, "ground_state": {"method": "r²SCAN", "program": "our DFT code", "energy_above_hull_meV_per_atom": 0, "magnetic_order": "ferrimagnetic"}, "notes_on_the_results": {"notes": ["A run for this analysis departs from the ground state's: a moment differs by 0.22 μB. So one of the two isn't converged, or they are in different states. For that reason its figures, which follow, don't count as the crystal's values.", "Bader charges, in e, as each element's mean: Pu +1.62, Pd −0.39, P −0.89 and H −0.34.", "The atoms' regions have mean volumes, in Å³, of: Pu 19.2, Pd 16.5, P 19.7 and H 4.8.", "The remaining notes are on the crystal's structure and ground state.", "In its magnetic order, a distortion shifts atoms by up to 0.05 Å, which is averaged out in the structure that is given."]}, "run_times": {"this_property": ["Our DFT code, r²SCAN single point with Bader charges (16 atoms, 360 k-points, spin-polarised): 3.0 min on 16 vCPUs (Intel Xeon)."]}}